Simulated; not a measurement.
{"formula": "Y3PS2", "space_group": "Immm", "property": "relaxed structure and formation energy", "method": {"name": "r²SCAN", "program": "dft", "known_error": "On compounds other than oxides and halides in our tests, it missed measured formation enthalpies by 0.06 eV per atom and volumes by 1.6% on average. Its competing phases and elements may have used any of our builds. Put on one zero, their energies agreed within 0.13 meV per atom in nine of ten, but about one magnetic run in fifty ended in another state."}, "notes": ["A learned potential took the relaxation's first steps, and DFT finished it. No distortion of lower symmetry was looked for, except any that an order of spins or orbitals brings, so the crystal may be unstable against one.", "The hull is built from a list of measured and predicted phases of these elements, in the same method. Most of those were relaxed by a learned potential and then loosely by DFT, which in a few left the potential's cell as it was.", "In our tests the cohesive energies of 22 transition metals missed by 0.4 eV per atom on average, and a compound carries its elements' errors in proportion.", "The states at the Fermi level are averaged over about 0.1 eV.", "A label such as Y1 counts that element's sites, in the structure's order.", "The formation energy is relative to hcp Y (ferromagnetic in r²SCAN, unlike the real metal; the moments lower that metal by about 40 meV per Y atom), black P (measured enthalpies usually start from red P or else from white P, which lies higher) and orthorhombic S₈.", "Our list of phases has no other structure of this formula, so none was compared."], "structure": {"cell": {"a": 3.948, "b": 5.571, "c": 11.863}, "sites": [["Y", "2a", 0, 0, 0], ["Y", "4i", 0, 0, 0.3389], ["P", "2d", 0.5, 0, 0.5], ["S", "4j", 0.5, 0, 0.1678]], "relaxed_in": "r²SCAN", "before_relaxation": {"source": "a calculated one from the Alexandria database", "space_group": "Immm", "cell": {"a": 3.947, "b": 5.573, "c": 11.913}, "sites": [["Y", "2a", 0, 0, 0], ["Y", "4i", 0, 0, 0.3386], ["P", "2d", 0.5, 0, 0.5], ["S", "4j", 0.5, 0, 0.1678]]}}, "values": {"formation_energy_eV_per_atom": -2.195, "energy_above_hull_meV_per_atom": 0, "cohesive_energy_eV_per_atom": 5.8, "band_gap_eV": 0.0, "states_at_fermi_level_per_eV_per_atom": 0.35, "unenhanced_sommerfeld_coefficient_mJ_per_K2_per_mol_of_atoms": 0.83, "density_g_per_cm3": 4.61, "volume_Å3_per_atom": 21.74, "magnetic_order": "none", "dimensions_of_bonding": 3, "is_polar": false, "nearest_neighbours_Å": {"Y–P": 2.75, "Y–S": 2.79}, "neighbours": {"Y1": "2 P at 2.79 Å and 4 S at 2.80 Å [YP₂S₄ octahedron]", "Y2": "2 P at 2.75 Å and 4 S (2 at 2.79 and 2 at 2.83 Å) [YP₂S₄ octahedron]", "P": "6 Y (4 at 2.75 and 2 at 2.79 Å)", "S": "6 Y (2 at 2.79, 2 at 2.80 and 2 at 2.83 Å)"}, "shortest_distances_of_other_pairs_Å": {"Y–Y": 3.82}, "lowest_mixture_of_other_formulas": [{"formula": "Y4PS3", "space_group": "I4/mmm", "share_of_atoms": 0.667, "formation_energy_eV_per_atom": -2.216, "structure_is_from": "Alexandria"}, {"formula": "Y2PS", "space_group": "R-3m", "share_of_atoms": 0.333, "formation_energy_eV_per_atom": -2.142, "structure_is_from": "the Materials Project"}], "energy_above_that_mixture_meV_per_atom": -3}, "notes_on_the_results": {"notes": ["Through its 2 P and 4 S, each Y shares edges with 12 Y, and corners with 6 Y (Y–P/S–Y 177 to 180°).", "The relaxed crystal is itself among the listed phases, one from Alexandria.", "No lower state came from starting with parallel spins."]}, "run_times": {"relaxation_and_ground_state": ["The learned potential PET-MAD, first guess at the structure, which DFT may not use (6 atoms): 14 s on 4 vCPUs (AMD EPYC).", "r²SCAN single point, 5 runs (6 atoms): from 6 s (243 k-points, light settings) to 11 s (648 k-points) on 4 vCPUs (AMD EPYC), summing to 45 s.", "r²SCAN relaxation (6 atoms, 320 k-points, 4 steps): 15 s on 4 vCPUs (AMD EPYC).", "r²SCAN relaxation (6 atoms, 648 k-points, 4 steps): 8 s on 16 vCPUs (AMD EPYC).", "r²SCAN single point with band energies (6 atoms, 320 k-points, bands at 249 k-points): 9 s on 16 vCPUs (AMD EPYC).", "Together these used 9.5 vCPU-minutes."]}}